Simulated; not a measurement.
{"formula": "Ag4ScF7", "space_group": "C2/m", "property": "refractive index and optical absorption", "method": {"name": "r²SCAN by independent particles, moved to HSE06's gap, without excitons, local fields, phonons or spin–orbit coupling", "program": "dft", "known_error": "In our tests on 54 crystals with direct gaps over 1.2 eV, it missed the refractive index measured below the gap by 3% on average, while Abbe numbers were about a quarter too high, and absorption near the edge was often only half the measured."}, "notes": ["The onsets share the error of HSE06's gap. In our tests on 80 compounds of Cu or Ag, HSE06 missed the measured gap by 0.35 eV on average, and was usually too narrow.", "The remaining notes are on the crystal's structure and ground state.", "r²SCAN puts Cu's and Ag's filled d levels too high, so such a compound's gap is typically 1 to 2 eV too narrow, and can close."], "caution": "Some of these results are doubtful; see the notes after them.", "structure": {"cell": {"a": 16.534, "b": 4.028, "c": 5.506, "beta": 103.06}, "sites": [["Ag", "4i", 0.2891, 0, 0.7801], ["Ag", "4i", 0.4099, 0, 0.4625], ["Sc", "2a", 0, 0, 0], ["F", "2b", 0, 0.5, 0], ["F", "4i", 0.0672, 0, 0.7418], ["F", "4i", 0.1047, 0, 0.2695], ["F", "4i", 0.2742, 0, 0.2295]], "relaxed_in": "r²SCAN", "starting_structure": "a calculated one from the Alexandria database"}, "values": {"refractive_index_at_long_wavelengths": 1.72, "electronic_permittivity": 2.96, "refractive_index_at_589_nm": 1.76, "refractive_index_at_589_nm_by_polarisation": {"along b": 1.73, "at 38° from c": 1.75, "at 25° from a": 1.8}, "birefringence_at_long_wavelengths": 0.065, "birefringence_at_589_nm": 0.071, "abbe_number": null, "onset_of_direct_absorption_at_1_per_μm_eV": 3.14, "onset_above_band_gap_eV": 0.48, "onset_of_direct_absorption_at_10_per_μm_eV": 5.15, "direct_absorption_at_589_nm_per_μm": 0, "efficiency_of_an_ideal_solar_cell_0.5_μm_thick_by_direct_absorption_percent": 3.7}, "ground_state": {"method": "r²SCAN", "program": "dft", "energy_above_hull_meV_per_atom": 60, "magnetic_order": "none"}, "notes_on_the_results": {"notes": ["Every transition is moved up by 1.37 eV, which makes the least direct gap 2.72 eV, as in HSE06. The band gap in HSE06 is 2.66 eV, and without phonons nothing is absorbed between the two.", "The transition across r²SCAN's least direct gap, at Γ, is weak: its Kane energy 2|p|²/m is 0.04 eV, as a mean over polarisations. That is summed over the 2 transitions within about 0.03 eV of the lowest. The first transition at that point whose mean Kane energy is 1 eV or more lies 2.96 eV higher.", "Direct absorption that is under 1 per μm, but can still matter in a thick piece, begins at the least direct gap of 2.72 eV.", "Some polarisation reaches 1 per μm at 2.94 eV, and at 3.33 eV all of them do, a spread of 0.39 eV. The first polarisation lies along b and the last at 22° from a, 90° apart.", "The mean index rises by 0.0336 from 656 to 486 nm, for an Abbe number of 22.6, which doesn't count, since the crystal absorbs at or near those wavelengths.", "Sunlight (AM1.5G) offers 4.4 mA/cm² above the band gap of 2.66 eV, of which a film 500 nm thick on a mirror, with no reflection at its front, absorbs 1.7 by direct transitions. With only the radiative loss of a perfect absorber with that gap, a film's efficiency would be 3.7%. That is as uncertain as the absorption near the edge.", "The shift exceeds the gap that it corrects, so the strength of the absorption near the edge is uncertain.", "Spin–orbit coupling, which is left out, narrows the band gap by 0.09 eV, and may move the onsets by as much.", "The remaining notes are on the crystal's structure and ground state.", "The crystal's relaxation moved far from the starting structure."]}, "run_times": {"this_property": ["HSE06 single point with band energies (12 atoms, 100 k-points, bands at 4 k-points): 22 s on 16 vCPUs (AMD EPYC).", "r²SCAN single point with independent-particle optics (12 atoms, 120 k-points, 60-point k-mesh for the optics, 111 bands, k·p interpolation between the k-points): 50 s on 4 vCPUs (AMD EPYC).", "r²SCAN single point with independent-particle optics (12 atoms, 120 k-points, 1 k-point for the optics, 22 empty bands): 17 s on 4 vCPUs (AMD EPYC).", "Together these used 10 vCPU-minutes."]}}